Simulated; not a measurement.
{"formula": "RbMgP", "space_group": "P4/nmm", "property": "effective masses", "method": {"name": "r²SCAN+rVV10 without spin–orbit coupling or phonons, as the bare bands' conductivity masses, averaged over each edge's carriers at 300 K", "program": "The DFT code and BoltzTraP2 26.3.1", "known_error": "In our tests against HSE06 with spin–orbit coupling, r²SCAN's mean masses were 8% off for the electrons of 12 semiconductors and 13% off for the holes of nine, which were mostly too light."}, "notes": ["A carrier's mass is the harmonic mean over directions.", "The distance to the next band is the least at one k-point, among the states within 0.1 eV of the edge.", "Spin–orbit coupling splits a degenerate valence top, and can make the holes' density-of-states mass lighter.", "The remaining notes are on the crystal's structure and ground state.", "The gap in r²SCAN+rVV10 is typically 20 to 30% too narrow, by our tests."], "values": {"electron_mass_mₑ": 0.33, "electron_masses_by_direction_mₑ": {"in the ab plane": 0.29, "along c": 0.49}, "electron_density_of_states_mass_mₑ": 0.45, "effective_density_of_conduction_states_at_300_K_per_cm3": 7.7e+18, "conduction_bottom_at": "Γ", "distance_to_the_next_conduction_band_eV": 0.0, "hole_mass_mₑ": 0.94, "hole_masses_by_direction_mₑ": {"in the ab plane": 0.66, "along c": 5.6}, "hole_density_of_states_mass_mₑ": 2.4, "effective_density_of_valence_states_at_300_K_per_cm3": 9.6e+19, "valence_top_at": "Z", "distance_to_the_next_valence_band_eV": 0.0}, "structure": {"origin_choice": 2, "cell": {"a": 4.48, "c": 7.855}, "sites": [["Rb", "2c", 0.25, 0.25, 0.3616], ["Mg", "2a", 0.75, 0.25, 0], ["P", "2c", 0.25, 0.25, 0.824]], "relaxed_in": "r²SCAN+rVV10", "starting_structure": "a calculated one, made by putting other elements into a structure from the Materials Project or the Crystallography Open Database and relaxing it with the learned potential PET-OMat"}, "ground_state": {"method": "r²SCAN+rVV10", "program": "dft", "energy_above_hull_meV_per_atom": 0, "magnetic_order": "none"}, "notes_on_the_results": {"notes": ["Two bands meet at the valence top, to within 5 meV."]}, "run_times": {"this_property": ["r²SCAN+rVV10 single point with band energies, 2 runs (6 atoms, 75 k-points): 3 s (bands at 1 k-point) and 4 s (bands at 50 k-points) on 4 vCPUs (AMD EPYC).", "r²SCAN+rVV10 single point with band energies, 5 runs (6 atoms, 75 k-points): from 5 s (bands at 197 k-points) to 7 s (bands at 320 k-points) on 16 vCPUs (AMD EPYC), summing to 31 s.", "BoltzTraP2, band interpolation and Boltzmann transport (6 atoms, 5 bands, 717 irreducible k-points): 32 s on 4 vCPUs (AMD EPYC).", "Together these used 11 vCPU-minutes."]}}